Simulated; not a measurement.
{"formula": "SnTe3O8", "space_group": "Ia-3", "property": "point defect", "of": {"defect": "C on O's site", "site": ["O", "16c", 0.1662, 0.1662, 0.1662]}, "method": {"name": "r²SCAN supercell at one k-point, searched from several starting structures in PBEsol, corrected for its size, and set against HSE06's band edges", "program": "VASP 6.6.1, with our DFT code for the band edges and the permittivity, and pydefect 0.10.1 for the correction", "known_error": "Twenty-four acceptors' levels were 0.26 eV from measured ones on average, and mostly too deep; formation energies were 0.5 eV off for Schottky and Frenkel pairs, nearly all in halides, and a like calculation of neutral oxygen vacancies was 0.8 eV off."}, "notes": ["No charge more positive than +4 was calculated, though it may reach one, so a level may be missing, and the formation energy too high. Only the nearest neighbours are listed, so longer bonds may be left out. HSE06 often makes so wide a gap too narrow, by a few tenths of an eV or, in the widest, by over 2 eV, so levels may lie further from one edge or both than is given, and one just inside the true gap may be missed. The edges' error also passes into the formation energies of charged states, and of those with a shallow or localised carrier.", "The remaining notes are on the crystal's structure and ground state.", "The gap in r²SCAN is typically 20 to 30% too narrow, by our tests."], "caution": "Some of these results are doubtful; see the notes after them.", "structure": {"cell": {"a": 11.256}, "sites": [["Sn", "8a", 0, 0, 0], ["Te", "24d", 0.2024, 0, 0.25], ["O", "16c", 0.1662, 0.1662, 0.1662], ["O", "48e", 0.0674, 0.1391, 0.5966]], "relaxed_in": "r²SCAN", "starting_structure": "a measured one from the Crystallography Open Database"}, "values": {"host_band_gap_eV": 4.65, "stable_charges": [4, -2], "further_charges_may_be_stable": true, "transition_levels": [{"charges": "+4/-2", "above_valence_band_eV": 2.84, "below_conduction_band_eV": 1.81}], "formation_energy_with_fermi_level_at_valence_band_top_eV": {"+4": -6.17, "+3": -3.28, "+2": -0.42, "+1": 2.92, "-1": 8.2, "-2": 10.86}, "formation_energy_with_fermi_level_in_mid_gap_eV": null, "growth_for_these_energies": {"favours_the_defect": "most", "chemical_potentials_from_elements_at_0_K_eV": {"C": -0.86, "O": -1.62}, "in_equilibrium_with": ["elemental Te", "solid SnO₂ from the Materials Project", "solid CO₂ from the Materials Project"]}, "capture_of_a_carrier": {"charge_before": -2, "captures": "hole", "zero_phonon_line_eV": 2.66, "relaxation_energy_eV": 1.14, "mean_phonon_energy_meV": 47, "huang_rhys_factor": 24.4, "classical_barrier_to_nonradiative_capture_eV": 0.51, "emission_peak_if_radiative_eV": 1.53, "emission_width_at_300_K_eV": 0.64}}, "ground_state": {"method": "r²SCAN", "program": "our DFT code", "energy_above_hull_meV_per_atom": 0, "magnetic_order": "none"}, "notes_on_the_results": {"notes": ["Charges from +4 to −2 were calculated, in a supercell of 48 atoms whose images lie 9.7 Å apart. There, at one mean-value k-point, away from Γ, VASP relaxed 23 defect structures with PBEsol, and then, with r²SCAN, the best at each charge that the defect held. A relaxation stops, often at its first step in the second functional, once it is predicted to gain under 4 meV more in the first or 8 meV in the second, and that gain is counted. One that runs out of steps may have up to 50 meV left. The size correction (after Kumagai and Oba) uses a static permittivity of 64. Of two sites it is on the one that is lowest at a charge of −2, by 0.48 eV in PBEsol. Its other charges were started only there, and on another site its levels may differ.", "Aligned by the mean electrostatic potential, HSE06's valence-band top lies 0.57 eV below r²SCAN's, and its conduction-band bottom 0.26 eV above r²SCAN's, whose gap is 3.82 eV with the supercell's settings. These values leave out spin–orbit coupling, which narrows the ground state's gap by 0.05 eV. Unless it is said below, a deep level stays put while those edges move, so its depth changes by that edge's shift.", "The level (+4/−2) takes more than one electron at once (negative U), and there the charge +3 lies 0.05 eV higher, +2 lies 0.07 eV higher, +1 lies 0.57 eV higher, 0 lies 1.02 eV higher and −1 lies 0.18 eV higher.", "At a charge of −2, it has 3 Te at 2.02 Å and 3 O at 2.62 Å, where O had 3 Te at 2.13 Å and 3 O at 2.58 Å. At a charge of +4, it has 4 O at 1.14 to 2.70 Å, where O had 3 Te at 2.13 Å and 3 O at 2.58 Å (of which 3 Te are now 2.72 Å away), and lies 0.9 Å off the site, and one O atom has moved 1.2 Å towards the defect's site.", "At a charge of −2 the defect can capture a hole from the valence-band top, which frees 2.66 eV. The atoms then move, by 2.3 amu^½ Å in mass-weighted distance, and give 1.14 eV to phonons, so the emission peaks at 1.53 eV. Of that relaxation, 0.50 eV is the correction for the cell's size, mostly for the ions' polarisation beyond it. The motion and its forces are only those within the cell. By the forces that set off that motion, the phonons' mean energy is 47 meV, and so the Huang–Rhys factor is 24. That makes the band 0.54 eV wide at half its height in the cold, and 0.64 eV at 300 K. The two states' parabolas cross 0.51 eV up, which is the classical barrier to capture without light. Any error in HSE06's gap passes into these energies. This capture is at the level (−1/−2), 2.66 eV above the valence-band top and 1.99 eV below the conduction-band bottom. That isn't among the levels above, since the state at a charge of −1 misses being stable by 0.18 eV where it comes nearest. In that state, with one unpaired electron and 60% of the atoms' spin on one C, it has 3 Te at 2.10 Å and 3 O at 2.62 Å, where O had 3 Te at 2.13 Å and 3 O at 2.58 Å. Stiff modes rule the phonons' mean energy, so the Huang–Rhys factor is a lower bound. The hole is taken from its band's edge, though by this method it first traps itself in this crystal, by 0.71 eV, which would lower the zero-phonon line by as much. In our tests in GaN, this method's emission peaks were 0.15 to 0.9 eV too low.", "These numbers aren't settled, and are only for information. In mid-gap the formation energy came out at 3.14 eV.", "With the Fermi level at the valence-band top, the formation energy is 6.21 eV at a charge of 0. By these runs that charge is never stable.", "O₂ is taken as no richer than at 1000 K and 1 bar, and all else is at 0 K. With the Fermi level less than 1.54 eV above the valence-band top its energy is below zero, so it would form until it had pushed the Fermi level back."]}, "run_times": {"this_property": ["Our DFT code, r²SCAN single point (48 atoms, 3×3×3 k-mesh): 22 s on 4 vCPUs (Intel Xeon).", "Our DFT code, HSE06 single point (48 atoms, 2×2×2 k-mesh): 2.0 min on 16 vCPUs (Intel Xeon).", "Our DFT code, r²SCAN single point with band energies (48 atoms, 3×3×3 k-mesh, bands at 4 k-points): 21 s on 16 vCPUs (AMD EPYC).", "Our DFT code, r²SCAN DFPT Γ-point phonons, permittivity and Born charges with their ground state (48 atoms, 3×3×3 k-mesh, further k-points of its own for the field's response): 3.2 min on 16 vCPUs (AMD EPYC).", "pydefect, finite-size charge corrections, 28 runs: 1 to 3 s each on 4 vCPUs (AMD EPYC), summing to 62 s.", "Its runs, timed or not, include those on the perfect crystal, and any on an element, but not those behind its hull of competing phases."]}}